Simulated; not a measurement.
{"formula": "SrLa3Ni2O8", "space_group": "Amm2", "property": "magnetic ground state among collinear orders", "method": {"name": "r²SCAN+U (U = 2.4 eV on Ni)", "program": "dft", "known_error": "On oxides and halides with a U in our tests, it told rightly whether a magnet has a net moment or is an antiferromagnet in 158 of 184, missed measured ordered moments by 0.3 μB on average, and gave an order to 10 of 11 that really have none. Its competing phases and elements may have used one too. Put on one zero, their energies agreed within 0.13 meV per atom in nine of ten, but about one magnetic run in fifty ended in another state."}, "notes": ["The moments are spins alone, and a site's is that within a sphere whose radius is about 0.4 of its atom's shortest bond.", "A label such as Ni1 counts that element's sites, in the structure's order.", "In our tests on oxides of divalent Mn or Ni, the gap in r²SCAN with a U was mostly too narrow, by up to 1.8 eV."], "caution": "Some of these results are doubtful; see the notes after them.", "structure": {"cell": {"a": 5.407, "b": 5.395, "c": 12.693}, "sites": [["Sr", "2a", 0, 0, 0], ["La", "2a", 0, 0, 0.2788], ["La", "2b", 0.5, 0, 0.5038], ["La", "2b", 0.5, 0, 0.7817], ["Ni", "2a", 0, 0, 0.6381], ["Ni", "2b", 0.5, 0, 0.1363], ["O", "2a", 0, 0, 0.4677], ["O", "2a", 0, 0, 0.8055], ["O", "2b", 0.5, 0, 0.3199], ["O", "2b", 0.5, 0, 0.9667], ["O", "8f", 0.2581, 0.2473, 0.1441]], "relaxed_in": "r²SCAN+U (U = 2.4 eV on Ni)", "starting_structure": "a calculated one from the Alexandria database"}, "values": {"magnetic_order": "ferromagnetic", "kind_of_order_is_decided_in_this_method": false, "net_moment_μB_per_formula_unit": 3.0, "magnetisation_T": 0.19, "site_moments_μB": {"Ni1": 1.53, "Ni2": 1.21, "O1": 0.03, "O3": 0.06, "O4": 0.09}, "list_of_orders": [{"order": "spins opposed in none of the Ni1–Ni2 pairs at 3.82 Å and all at 6.88 Å", "energy_meV_per_magnetic_atom": -0.2}, {"order": "parallel spins", "energy_meV_per_magnetic_atom": 0}, {"order": "spins opposed in 1/4 of the Ni1–Ni2 pairs at 3.82 Å and 3/4 at 6.88 Å", "energy_meV_per_magnetic_atom": 18.3}, {"order": "spins opposed in half of the Ni1–Ni2 pairs at 3.82 Å and none at 6.88 Å", "energy_meV_per_magnetic_atom": 36}, {"order": "spins opposed in all of the Ni1–Ni2 pairs at 3.82 Å and none at 6.88 Å", "energy_meV_per_magnetic_atom": 112}]}, "ground_state": {"method": "r²SCAN+U", "program": "dft", "energy_above_hull_meV_per_atom": 0}, "notes_on_the_results": {"notes": ["By their coarse meshes of k-points, the list's energies can be several meV off.", "The magnetic order is undecided, since the lowest states are too close to rank with confidence. One of them has opposed spins and no net moment, and the values are for another. The pairs that O bridges at over 140° are Ni–O–Ni at 3.82 Å (175°).", "No state is clearly lower than this one, of those found from 11 collinear starts. The list's distances and energies, per Ni, are from rougher runs with fewer k-points, on the structure relaxed from parallel spins. With the full k-points, and relaxed only where that promised a gain, the best other state lies 0.3 meV per Ni lower. That is so slight that parallel spins are shown by convention. The list leaves out further states, from +36 up.", "The electrons with a U may settle in several states, and this is the lowest that a search found in this cell."]}}